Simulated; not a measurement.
{"formula": "RbAgCoBr4", "space_group": "P2_1/m", "property": "electric field gradients and quadrupole couplings", "method": {"name": "r²SCAN+U+rVV10 (U = 2.3 eV on Co)", "program": "dft", "known_error": "In our tests on 74 crystals, none a known magnet or with a U, 83 quadrupole couplings lay typically 10% from the measured ones, but small ones can be far off, and in four salts with nearly degenerate d orbitals Fe's Mössbauer splittings were mostly 1.6 to 3 times too large."}, "notes": ["The gradients are for atoms at rest. Vzz is the tensor's principal value of largest size. A coupling is the size of eQVzz/h, for the isotope's tabulated quadrupole moment Q (Stone, IAEA, INDC(NDS)-0833, 2021). A site's number counts its element's sites in the structure's order.", "The gradients are those of the magnetic state, whose order, uneven filling of the orbitals or slight distortion can give a site a gradient or an asymmetry that the structure's symmetry forbids. Where it makes a site's atoms differ, the largest is given. An NQR line leaves out the hyperfine field of that order, which would split it.", "The remaining notes are on the crystal's structure and ground state.", "In our tests on five chlorides and bromides, the gap in r²SCAN with a U was up to 1.5 eV too narrow.", "r²SCAN+U+rVV10 can choose the wrong magnetic order, or give one to a crystal that really has none."], "caution": "Some of these results are doubtful; see the notes after them.", "structure": {"cell": {"a": 6.38, "b": 7.408, "c": 9.278, "beta": 107.21}, "sites": [["Rb", "2e", 0.2483, 0.25, 0.4295], ["Ag", "2e", 0.3342, 0.25, 0.9747], ["Co", "2e", 0.6974, 0.25, 0.817], ["Br", "2e", 0.842, 0.25, 0.6056], ["Br", "2e", 0.9701, 0.25, 0.0582], ["Br", "4f", 0.4425, -0.0018, 0.7815]], "relaxed_in": "r²SCAN+U+rVV10 (U = 2.3 eV on Co)", "starting_structure": "a calculated one from the Alexandria database"}, "values": {"sites": {"Rb": {"Vzz_1e21_V_per_m2": -1.26, "asymmetry": 0.28, "isotope": "87Rb", "quadrupole_coupling_size_MHz": 4.07, "highest_NQR_line_MHz": 2.06}, "Ag": {"Vzz_1e21_V_per_m2": -4.15, "asymmetry": 0.9}, "Co": {"Vzz_1e21_V_per_m2": 0.54, "asymmetry": 0.7, "isotope": "59Co", "quadrupole_coupling_size_MHz": 5.5, "highest_NQR_line_MHz": 1.12}, "Br1": {"Vzz_1e21_V_per_m2": 18.1, "asymmetry": 0.09, "Vzz_axis": "towards a neighbouring Co", "isotope": "79Br", "quadrupole_coupling_size_MHz": 135, "highest_NQR_line_MHz": 67.5}, "Br2": {"Vzz_1e21_V_per_m2": -20.3, "asymmetry": 0.65, "Vzz_axis": "along b", "isotope": "79Br", "quadrupole_coupling_size_MHz": 152, "highest_NQR_line_MHz": 80.9}, "Br3": {"Vzz_1e21_V_per_m2": 11.4, "asymmetry": 0.48, "Vzz_axis": "at 13° to its shortest bond (to Co)", "isotope": "79Br", "quadrupole_coupling_size_MHz": 85.2, "highest_NQR_line_MHz": 44.2}}}, "ground_state": {"method": "r²SCAN+U+rVV10", "program": "dft", "energy_above_hull_meV_per_atom": 28, "magnetic_order": "antiferromagnetic"}, "notes_on_the_results": {"notes": ["By Löwdin's projections, Br1's p orbital along the axis of Vzz holds 1.78 electrons, and the two across it 1.94 each on average; Br2's p orbital along the axis of Vzz holds 1.97 electrons, and the two across it 1.82 each on average; Br3's p orbital along the axis of Vzz holds 1.79 electrons, and the two across it 1.89 each on average. These counts move charge from anions to cations, so they compare only between sites with like neighbours, and to about 0.03 electron. In our tests an imbalance of under 0.2 electron followed the gradient poorly.", "Where the asymmetry is near 1, Vzz's sign and axis say little.", "The remaining notes are on the crystal's structure and ground state.", "The electrons with a U may settle in several states, and this is the lowest that a search found in this cell."]}, "run_times": {"this_property": ["r²SCAN+U+rVV10 single point with electric field gradients (28 atoms, 45 k-points, spin-polarised): 45 s on 16 vCPUs (AMD EPYC).", "r²SCAN+U+rVV10 single point (28 atoms, 45 k-points, spin-polarised): 2.7 min on 16 vCPUs (Intel Xeon).", "Together these used 55 vCPU-minutes."]}}